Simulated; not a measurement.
{"formula": "CaGd2Cu2Al7", "space_group": "R-3m", "property": "plasma frequency and Fermi velocity", "method": {"name": "r²SCAN", "program": "The DFT code and BoltzTraP2 26.3.1", "known_error": "In our tests on 28 metals, its plasma frequencies missed the measured ones by 13% in the median and were mostly too high, most of all in the magnets Fe and FeSn, at 1.7 and 2.6 times the measured."}, "notes": ["BoltzTraP2 interpolated the bands from 420 irreducible k-points. The sums over the Fermi surface are at 300 K, without spin–orbit coupling. The plasma frequency is Drude's, unscreened. All electrons are taken to have one mean free path λ, which isn't calculated. Correlations that make electrons heavier are left out.", "These are the figures of the magnetic order that is given, and can change much with that order.", "The remaining notes are on the crystal's structure and ground state.", "r²SCAN can choose the wrong magnetic order in a metal."], "values": {"plasma_frequency_eV": 3.56, "rms_fermi_velocity_1e5_m_per_s": 5.09, "resistivity_times_mean_free_path_1e-16_ohm_m2": 21.1, "lowest_plasma_frequency_eV": 2.31, "highest_plasma_frequency_eV": 4.04, "resistivity_times_mean_free_path_along_best_axis_1e-16_ohm_m2": 16.5, "resistivity_times_mean_free_path_along_worst_axis_1e-16_ohm_m2": 47.2}, "structure": {"cell": {"a": 5.522, "c": 25.499}, "sites": [["Ca", "3a", 0, 0, 0], ["Gd", "6c", 0, 0, 0.143], ["Cu", "6c", 0, 0, 0.3352], ["Al", "3b", 0, 0, 0.5], ["Al", "18h", 0.1639, 0.8361, 0.2554]], "relaxed_in": "r²SCAN", "starting_structure": "a calculated one from the Open Quantum Materials Database"}, "ground_state": {"method": "r²SCAN", "program": "dft", "energy_above_hull_meV_per_atom": 2, "magnetic_order": "antiferromagnetic"}, "notes_on_the_results": {"notes": ["The plasma frequency is 4.04 eV in the ab plane and 2.31 along c, with a root mean square of 3.56. On their own k-mesh, these sums have 0.35 states per eV and atom at the Fermi level.", "The resistivity times λ is 16.5 × 10⁻¹⁶ Ω m² in the ab plane and 47.2 along c, with a harmonic mean of 21.1."]}, "run_times": {"this_property": ["r²SCAN single point with band energies, 8 runs (24 atoms, 256 k-points, spin-polarised): from 14 s (bands at 24 k-points) to 2.6 min (bands at 320 k-points) on 16 vCPUs, summing to 8.7 min.", "BoltzTraP2, band interpolation and Boltzmann transport, 4 runs (24 atoms, 18 bands): from 5 s (24 irreducible k-points) to 7 s (420 irreducible k-points) on 4 vCPUs (AMD EPYC), summing to 24 s.", "Together these used 2.3 vCPU-hours."]}}